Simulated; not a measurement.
{"property": "capture of carriers at a defect's level", "host": "β-Ga₂O₃", "formula": "Ga2O3", "space_group": "C2/m", "defect": "Mg on a site of Ga next to a vacancy of O", "symbol": "Mg_Ga–v_O", "level": "(0/-1)", "lies_on": "site 2 of Ga's 2 kinds (6 O at a mean 2.00 Å in the crystal) and site 3 of O's 3 kinds (3 Ga at a mean 1.87 Å in the crystal)", "method": "Every value is calculated by DFT, and not measured, in our plane-wave PAW DFT code. Each is under its method's name: the screened hybrid HSE06; DD-r²SCAN, which is r²SCAN with a share of 1/ε∞ = 0.265 of unscreened exact exchange; the middle-range hybrid HISS; or plain r²SCAN, whose gap is too narrow. The cell has 170 sites, on r²SCAN's lattice, with one mean-value k-point and smooth cutoffs centred on 510 eV (HSE06 and HISS) and 540 eV (DD-r²SCAN and r²SCAN). Each charge's start came from a search of many sites, shapes and spins in r²SCAN and HSE06, on an earlier build. HSE06 relaxed those starts. To find two states that a downhill path joins, one charge's structure is then given the other charge and relaxed. Each method relaxed both states at those spins, and followed each along the line through the minima, with closed shells kept unpolarised. Lower electronic states were searched for at both minima's structures, and not at the other points. The points take a looser SCF tolerance than the default, which moved a test's energy by under 0.2 meV. Where the carrier leaves its orbital on the defect, the difference of the two curves is extended as a straight line. Levels have Kumagai and Oba's correction (Phys. Rev. B 89, 195205), and count from that method's own band edges. The ions beyond the cell are added, as a second vibration that a point charge displaces, to the relaxation energies, Huang–Rhys factors, light, barriers and cross-sections. Cross-sections follow Alkauskas, Yan and Van de Walle (Phys. Rev. B 90, 075202), on each method's anharmonic curves. All take HSE06's electron–phonon coupling with the bands within 26 meV of the edge, uncorrected for the cell's charge, and a point charge's Sommerfeld factor at HSE06's harmonic mean mass. That analysis is by our own code. There is no spin–orbit coupling, dispersion term, vibrational entropy or narrowing of the gap by vibrations.", "lab_check": {"result": "This kind missed most of the marks that were set before it was compared with measurements. Only its levels passed. The figures are HSE06's, mostly for Si, Ge and GaN, and no gate oxide or silicon nitride was checked.", "levels": "Passed in HSE06 and DD-r²SCAN, and missed in the other two. 55 of 57 were found, and missed by 0.13 eV on average (10% of the gap), and by up to 0.67. DD-r²SCAN's missed by 0.13, HISS's by 0.18 and r²SCAN's by 0.28. Differences within a host missed by 0.14 eV, which is 90% of their mean size, though those over 0.2 eV had the right sign in 93% of pairs. The only three in oxides (Ga₂O₃ and ZnO) were all about 0.4 eV too shallow (34 to 71% of their depth). HSE06's gaps of GaN and AlN are 8% too narrow, and the other hybrids' 5 to 16% too wide. Oxides' gaps may be further off.", "relaxation_energies": "Missed. 20 were too large by 0.17 eV on average (53% of the measured mean), as an offset and not a factor, and the other hybrids' were larger still. In GaN about 0.07 eV of that comes from how the measured ones are defined. Changes within a host were good to 28%, and those over 0.1 eV had the right sign in 96% of pairs. Ten phonon energies were 37% too low, largely as they leave out the ions beyond the cell.", "light": "Missed. All 16 energies were too low, by 0.45 eV on average (17%; DD-r²SCAN's missed by 12% and HISS's by 11%) and by up to 1.3 in ZnO, though changes over 0.2 eV within a host all had the right sign. Ten widths in GaN were within 11% on average, but their order was unreliable.", "cross_sections": "Missed badly. 30 of 44 got a value. The 16 that release under three times their relaxation energy were off by a median factor of 10, and by up to 10⁵. The other 14 were off by a median factor of about 6,000, and by up to 10¹⁰ or more, nearly all too low, as were all 7 at attractive centres.", "barriers": "Missed. The cross-sections' own had a value for only 11, which missed by 0.02 eV on average, or as much as their size. Of the 16 classical barriers on the curves, 8 were under 0.1 eV, and the rest were 0.12 to 2.3 eV. So a high barrier or a small cross-section here doesn't show that the real capture is slow."}, "known_error": "A random sample, of 69 levels of 25 defects, was repeated in HSE06 in a cell about twice as large, at one k-point. In gaps over 2 eV the levels moved by 0.3% of the gap on average, the relaxation energies by 1.5% of their mean and the barriers by 5% of theirs. In narrower gaps those were 1.3%, 7% and 27%, the last mostly in a few cases. Cross-sections typically moved under twofold, but at worst by over 10⁵ (in Ge). By the later, fuller set of those repeats, about one in nine distances between the minima, and one in seven Huang–Rhys factors, moved by 10% or more. Searching 26 crossings in all coordinates changed their barriers by about 20% of their mean, and lowered 5 by over 0.1 eV. In a small cell, VASP's HSE06 repeated 172 sums of the two relaxation energies to 0.3% of their mean in the wider gaps, and to 0.5% in the narrower. In one more it ended in another electronic state, and was 55% higher. A barrier that rests on an extended curve is rough. Searching 61 defects again, with three times the random moves, found a lower state at 7 of their 183 stable charges (4%).", "definitions": "Q is the mass-weighted distance along the straight line from the higher charge's minimum (x = 0) to the lower's (x = 1). A charge's relaxation energy is its energy at the other's structure above its own minimum. Its phonon energy is from the cell's curvature along Q about that minimum, and its Huang–Rhys factor counts the phonons in its relaxation. A barrier on the curves is the least classical energy at which the two states meet, with the carrier at its band's edge. Tunnelling or a crossing off the line can make a real activation energy far lower, and a repulsive centre's field adds to it. Marcus's is (released − λ)²/4λ, for the mean relaxation energy λ, where the two are within twofold. A capture is inverted if it releases more than the final charge's relaxation energy. Light's energies are vertical ones, between the level and that band's edge. They're given where they lie in the gap and both charges keep the carrier on the defect, and don't show that it glows. A width is at half height, for a Gaussian. It takes one vibration along the line for all those in the cell, and so is narrower than they would give wherever soft and stiff ones both take part. A cross-section is for direct capture by many phonons alone, into one final structure, and is the coefficient over √(3kT/m), with the density-of-states mass. It leaves out capture through excited or hydrogen-like states, other vibrations, Auger capture and light, so a real one can be far larger. The carrier is taken to be in its band, though many oxides trap holes by themselves. A host's atom between the sites, with an empty site beside it, has sometimes just swung aside by about 1 Å, with its bonds whole. A small v is a vacancy.", "notes_with_values_in_HSE06_unless_they_name_another_method": ["In this host HSE06 traps a hole with no defect, about 0.24 eV from its band's edge. So a defect binds one only by as much as its level is deeper than that.", "Some of these results are doubtful; see the notes after them."], "band_gap_eV": {"HSE06": 4.21, "DD-r²SCAN": 5.54, "HISS": 5.39, "r²SCAN": 3.02}, "level_above_valence_band_eV": {"HSE06": 2.25, "DD-r²SCAN": 3.05, "HISS": 2.95, "r²SCAN": 1.4}, "distance_between_the_minima_u½Å": {"HSE06": 3.44, "DD-r²SCAN": 3.56, "HISS": 3.6, "r²SCAN": 3.31}, "longest_move_of_an_atom_Å": {"HSE06": 0.26, "DD-r²SCAN": 0.27, "HISS": 0.27, "r²SCAN": 0.24}, "part_of_each_relaxation_energy_from_ions_beyond_the_cell_eV": 0.3, "states": [{"charge": 0, "net_spin_μB": 1, "structure_in_HSE06": "One Mg lies on a 6-fold site of Ga, with 5 O at 1.97 to 2.10 Å. A 3-fold site of O is empty, 2.12 Å from the Mg.", "relaxation_energy_eV": {"HSE06": 1.27, "DD-r²SCAN": 1.4, "HISS": 1.47, "r²SCAN": 1.09}, "phonon_energy_meV": {"HSE06": 25, "DD-r²SCAN": 26, "HISS": 26, "r²SCAN": 24}, "Huang_Rhys_factor": {"HSE06": 43.0, "DD-r²SCAN": 47.0, "HISS": 49.0, "r²SCAN": 37.0}}, {"charge": -1, "net_spin_μB": 0, "structure_in_HSE06": "One Mg lies on a 6-fold site of Ga, with 5 O at 1.98 to 2.11 Å. A 3-fold site of O is empty, 2.08 Å from the Mg. Of the host's other atoms, these have drawn together: Ga–Ga from 3.04 to 2.52 Å.", "relaxation_energy_eV": {"HSE06": 1.44, "DD-r²SCAN": 1.55, "HISS": 1.62, "r²SCAN": 1.32}, "phonon_energy_meV": {"HSE06": 32, "DD-r²SCAN": 32, "HISS": 33, "r²SCAN": 31}, "Huang_Rhys_factor": {"HSE06": 40.0, "DD-r²SCAN": 43.0, "HISS": 44.0, "r²SCAN": 36.0}}], "electron_capture": {"reaction": "Mg_Ga–v_O(0) + e⁻ → Mg_Ga–v_O(-1)", "centre": "neutral", "energy_released_eV": {"HSE06": 1.96, "DD-r²SCAN": 2.49, "HISS": 2.44, "r²SCAN": 1.62}, "barrier_on_the_curves_eV": {"HSE06": 0.05, "r²SCAN": 0.02}, "Marcus's_barrier_eV": {"HSE06": 0.07, "DD-r²SCAN": 0.17, "HISS": 0.13, "r²SCAN": 0.04}, "emitted_light_eV": {"HSE06": 0.51, "DD-r²SCAN": 0.94, "HISS": 0.82, "r²SCAN": 0.3}, "its_width_at_0_K_eV": {"DD-r²SCAN": 0.56, "HISS": 0.57}, "absorbed_light_that_frees_the_carrier_eV": {"HSE06": 3.23, "DD-r²SCAN": 3.88, "HISS": 3.91, "r²SCAN": 2.71}, "direct_multiphonon_cross_section_at_300_K_cm²": {"HSE06": 4e-14, "DD-r²SCAN": 2.5e-15, "HISS": 7.7e-15, "r²SCAN": 8.7e-14}, "its_range_among_the_hybrids_in_decades": 1.2, "in_HSE06": {"coupling_eV_per_u½Å": 0.1, "coupling_taken_at": "Mg_Ga–v_O(-1)", "Sommerfeld_factor_at_300_K": 1.0, "coefficient_at_300_K_cm³_per_s": 9.1e-07, "cross_section_cm²": {"150 K": 3.6e-14, "450 K": 4.3e-14}, "its_activation_energy_near_300_K_eV": 0.01}}, "hole_capture": {"reaction": "Mg_Ga–v_O(-1) + h⁺ → Mg_Ga–v_O(0)", "centre": "attractive", "energy_released_eV": {"HSE06": 2.25, "DD-r²SCAN": 3.05, "HISS": 2.95, "r²SCAN": 1.4}, "barrier_rests_on_an_extended_curve_in": "r²SCAN", "barrier_on_the_curves_eV": {"r²SCAN": 0.03}, "Marcus's_barrier_eV": {"HSE06": 0.15, "DD-r²SCAN": 0.42, "HISS": 0.32, "r²SCAN": 0.01}, "emitted_light_eV": {"HSE06": 0.98, "DD-r²SCAN": 1.66, "HISS": 1.48, "r²SCAN": 0.31}, "its_width_at_0_K_eV": {"HSE06": 0.51, "DD-r²SCAN": 0.53, "HISS": 0.54}, "absorbed_light_that_frees_the_carrier_eV": {"HSE06": 3.7, "DD-r²SCAN": 4.61, "HISS": 4.57, "r²SCAN": 2.72}, "doubts_on_the_cross_section": "An attractive centre often captures much faster through its hydrogen-like states. A value over 1.1e-14 cm² passes what s-wave scattering allows at 300 K, so it only shows that the capture is very fast.", "direct_multiphonon_cross_section_at_300_K_cm²": {"HSE06": 4.9e-16, "DD-r²SCAN": 7.1e-20, "HISS": 1.9e-18, "r²SCAN": 1.2e-13}, "its_range_among_the_hybrids_in_decades": 3.8, "in_HSE06": {"coupling_eV_per_u½Å": 0.013, "coupling_taken_at": "Mg_Ga–v_O(0)", "Sommerfeld_factor_at_300_K": 28.0, "coefficient_at_300_K_cm³_per_s": 3e-09, "cross_section_cm²": {"150 K": 3.1e-16, "450 K": 9.8e-16}, "its_activation_energy_near_300_K_eV": 0.04}}, "agreement_between_methods": {"the_level_lies": {"in the gap's upper half": "HSE06, DD-r²SCAN and HISS", "in the gap's lower half": "r²SCAN"}, "the_lower_barrier_on_the_curves_is": {"the electron's": "HSE06, DD-r²SCAN and HISS", "neither, within 0.05 eV or both too high": "r²SCAN"}, "the_electron's_capture_is": {"inverted": "HSE06, DD-r²SCAN, HISS and r²SCAN"}, "the_hole's_capture_is": {"inverted": "HSE06, DD-r²SCAN, HISS and r²SCAN"}, "range_of_λ_among_the_hybrids_as_percent_of_its_mean": 13}, "atoms_in_HSE06": {"orbital_that_takes_the_carrier": "By Löwdin's projections at x = 0.5 and one k-point, which can make like atoms differ, it has 28% on Ga1 (mostly p), 28% on Ga2 (mostly p), 6% on O6 (mostly p) and 6% on O7 (mostly p), and 4% on the half of the atoms that is furthest from the defect.", "bonds_and_near_distances_that_change_most_Å_from_0_to_-1": ["Ga2–Ga1 2.948 → 2.519", "Ga2–Mg1 3.548 → 3.293", "Ga1–Mg1 3.547 → 3.294", "Ga1–O9 1.845 → 1.934", "Ga2–O8 1.845 → 1.933", "Ga2–O7 1.813 → 1.881", "Ga1–O6 1.813 → 1.880", "Ga2–O10 1.840 → 1.896"], "shortest_distances_between_a_vacancy's_neighbours_Å": ["Ga–Ga 2.95 → 2.52 (3.04 in the perfect crystal)", "Ga–Mg 3.55 → 3.29 (3.33 in the perfect crystal)", "Ga–Mg 3.55 → 3.29 (3.33 in the perfect crystal)"], "columns": "atom | place at x = 0, in Å from the defect's middle | move to x = 1, in Å | moments at x = 0 and 1, in μB | Bader charges likewise", "nearest_atoms": ["Mg1 | 1.04 0.00 0.19 | -0.05 0.00 -0.01 | 0.04 0.00 | 1.74 1.74", "Ga1 | -2.11 1.47 -0.50 | 0.13 -0.21 0.03 | 0.27 0.00 | 1.60 1.34", "Ga2 | -2.11 -1.48 -0.50 | 0.13 0.22 0.04 | 0.27 0.00 | 1.60 1.34", "O1 | 1.15 -1.54 -1.03 | 0.06 0.00 -0.01 | 0.01 0.00 | -1.42 -1.42", "O2 | 1.15 1.54 -1.04 | 0.06 0.00 -0.01 | 0.01 0.00 | -1.42 -1.42", "O3 | 2.89 0.00 0.90 | -0.02 0.00 0.00 | 0.00 0.00 | -1.41 -1.41", "O4 | 0.72 -1.55 1.56 | 0.00 0.00 0.01 | 0.00 0.00 | -1.40 -1.40", "O5 | 0.72 1.55 1.56 | 0.00 0.00 0.01 | 0.00 0.00 | -1.40 -1.40", "O6 | -2.49 1.50 -2.27 | 0.00 0.01 0.01 | 0.06 0.00 | -1.32 -1.34", "O7 | -2.49 -1.50 -2.28 | 0.00 -0.01 0.02 | 0.06 0.00 | -1.32 -1.34", "O8 | -3.38 -1.50 0.83 | 0.00 -0.02 0.00 | 0.05 0.00 | -1.33 -1.35", "O9 | -3.38 1.50 0.83 | 0.00 0.01 0.00 | 0.05 0.00 | -1.33 -1.35", "O10 | -1.09 -2.97 -0.18 | 0.01 0.07 0.00 | 0.01 0.00 | -1.33 -1.33", "Ga3 | -2.04 -4.53 -0.48 | 0.01 0.08 0.01 | 0.00 0.00 | 1.98 1.98"]}, "curves_in_HSE06": {"columns": "x | Q in u½Å | the cell's energy in eV above its own minimum, of Mg_Ga–v_O(0) | of Mg_Ga–v_O(-1). Brackets mark a point that the curve leaves out, as one charge's electrons are changing their state there or before it, and a dash one that wasn't obtained.", "points": ["-2.07 | -7.13 | 2.197 | –", "-1.36 | -4.69 | 1.331 | (3.913)", "-0.85 | -2.92 | 0.574 | (3.003)", "-0.39 | -1.34 | 0.129 | 1.995", "0.00 | 0.00 | 0.000 | 1.146", "0.25 | 0.86 | 0.057 | 0.682", "0.50 | 1.72 | 0.234 | 0.320", "0.75 | 2.58 | 0.537 | 0.084", "1.00 | 3.44 | 0.973 | 0.000", "1.33 | 4.57 | 1.745 | 0.163", "1.62 | 5.57 | (2.608) | 0.627", "1.90 | 6.55 | – | 1.432", "2.18 | 7.49 | – | 2.643"]}, "host_crystal": {"primitive_cell_Å": ["0.0000 3.0398 0.0000", "-1.3888 0.0000 5.6410", "6.1283 -1.5199 0.0022"], "supercell_matrix": [[-2, -2, -1], [-4, 1, 0], [1, -1, -2]], "nearest_image_Å": 12.6, "means_over_directions_in_r²SCAN": {"optical_permittivity": 3.78, "static_permittivity": 11.0, "mean_longitudinal_optical_phonon_meV": 80}, "masses_of_one_band_and_valley_in_HSE06": {"electron": {"density_of_states": 0.27, "harmonic_mean": 0.27}, "hole": {"density_of_states": 3.7, "harmonic_mean": 3.6}}}, "notes_on_the_results": {"notes_with_values_in_HSE06_unless_they_name_another_method": ["This Mg_Ga–v_O(0) lies 0.33 eV above the lowest that was found at that charge, which lies on site 1 of O's 3 kinds (3 Ga at a mean 1.91 Å in the crystal) and site 2 of Ga's 2 kinds (6 O at a mean 2.00 Å in the crystal). The level between the two charges' lowest states, which needs a change of site, is at 2.59 eV from the valence band's edge.", "Mg_Ga–v_O(0) is never the lowest charge (a negative U), by at least 0.44 eV: +1 and -1 are equal at 3.02 eV from the valence band's edge, though their lowest states and its own aren't all on one kind of site."]}, "run_times": ["HSE06 relaxation and search for lower electronic states in our DFT code, 4 runs (169 atoms): 25 to 26 s each on one H100.", "HSE06 in our DFT code: both charges' relaxations, the points of both curves, and the searches for lower electronic states (169 atoms): 174 s on one H100.", "HSE06 relaxation of the perfect supercell, and band edges in the primitive cell, in our DFT code (170 atoms): 19 s on one H200.", "HSE06 electron–phonon couplings with the band edges in our DFT code (169 atoms): 165 s on one H100.", "DD-r²SCAN in our DFT code: both charges' relaxations, the points of both curves, and the searches for lower electronic states (169 atoms): 248 s on one H100.", "DD-r²SCAN relaxation of the perfect supercell, and band edges in the primitive cell, in our DFT code (170 atoms): 17 s on one H200.", "HISS in our DFT code: both charges' relaxations, the points of both curves, and the searches for lower electronic states (169 atoms): 230 s on one H100.", "HISS relaxation of the perfect supercell, and band edges in the primitive cell, in our DFT code (170 atoms): 51 s on one H200.", "r²SCAN in our DFT code: both charges' relaxations, the points of both curves, and the searches for lower electronic states (169 atoms): 899 s on 32 vCPUs (Intel Xeon 6975P-C).", "r²SCAN relaxation of the perfect supercell, and band edges in the primitive cell, in our DFT code (170 atoms): 20 s on 32 vCPUs (AMD EPYC)."]}